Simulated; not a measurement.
{"material": "amorphous SiO₂/largely crystalline HfO₂ with an oxide layer of 50% Ra and 50% Th", "family": "dipole layers between amorphous silica and largely crystalline hafnia", "design": {"dopant": "Ra", "codopant": "Th", "share": 50}, "added_cations_1e14_per_cm2": {"Ra": 3.63, "Th": 3.63}, "method": "Learned potentials made this structure. NEP89 quenched the two films, and PET-MAD relaxed them, and then, with every mass set to 25 u, melted the middle of the stack at 5000 K, held it at 3200 K for 4.5 ps, cooled it to 1400 K in 9 ps and then to 100 K, and relaxed it. r²SCAN at 500 eV (PAW, Γ point, dipole correction) then relaxed it for up to 12 steps, towards 0.12 eV/Å. Atoms tagged 0 stayed where the potentials put them, and those tagged 2 moved as one body. The undoped stacks' and crystalline oxides' values were calculated beforehand in the DFT code, with the same PAW files. A threshold shift is the vacuum step of a blank, which is the same stack with a layer of HfO₂, less this stack's.", "check_against_measurements": "This method missed its check: for six elements, differences between mean shifts were 0.32 V off, where 0.25 was allowed and predicting no change gives 0.44. That supports a large change's direction, and not its size. The other quantities are unchecked. No measured shift was compared for Ra. No measured shift was compared for Th.", "limits": "There is no silicon channel, gate metal or fixed charge, and the layer was put at the interface by hand. The potentials have no explicit long-range electrostatics. PET-MAD's energies favour large dipoles more than r²SCAN's do, so it probably exaggerates differences between layers. The slab's free faces can set its gap. The melt's height is fixed by an assumed volume for each oxide, which the added thickness mostly repeats.", "note": "This is one small glass. Its step scatters from glass to glass by 0.6 to 1.2 V, depending on the layer, so only the mean of many is a prediction. A state's shares are as the DFT code divides it among the atoms, and another division would give other shares.", "zero_of_the_shifts": "The blank only adds HfO₂ to HfO₂, which should shift nothing, yet its vacuum step lies 0.26 ± 0.05 V from that of the stack with no layer, for an unknown cause. So the zero of these shifts is unsure by about that much, and those from the blank were mostly more negative than the measured ones.", "threshold_shift_of_all_cells_V": {"mean": -0.759, "standard_error": 0.076, "cells": 128, "mean_from_the_stack_with_no_layer": -0.494}, "r2SCAN": {"vacuum_step_hafnia_less_silica_eV": 0.338, "slab_gap_eV": 3.865, "highest_filled_state_shares": {"O": 0.95, "Si": 0.0, "Hf": 0.05, "Ra": 0.0, "Th": 0.0}, "lowest_empty_state_shares": {"O": 0.62, "Si": 0.12, "Hf": 0.11, "Ra": 0.03, "Th": 0.12}, "threshold_shift_V": -1.254, "largest_force_left_eV_per_angstrom": 0.066, "dopants": {"Ra": {"effective_coordination_number": 7.0, "oxygen_bond_angstrom": 2.808, "share_of_its_oxygens_on_Si": 0.19, "share_of_its_oxygens_on_Hf": 0.88}, "Th": {"effective_coordination_number": 5.95, "oxygen_bond_angstrom": 2.34, "share_of_its_oxygens_on_Si": 0.57, "share_of_its_oxygens_on_Hf": 0.52}}, "Si_O_Si_bridges": 41, "oxygens_on_one_Si": 14, "O_O_bonds": 0}, "structure_from_the_learned_potentials": {"cell_angstrom": [10.5, 10.5, 31.0], "elements": "O O O O O O O O O O Si O O Si O Si O Si Si Si O O Si O Si Si O O O O O O O O O Si Si Si Si O O O O Si Si Si Si O O O O O O Si O Si Si Si O Si Si O O O Si O O O O O O O O O Hf O O Hf O O O O Hf Hf O Hf Hf O O O O O O O Hf Hf Hf O O O Hf O O O O Hf O O O O O Hf Hf O O O O Hf O O O Hf Hf O O Hf Hf O O O Hf O Hf O O Hf Hf O Hf O Hf O O O Ra Ra O O Ra O Th O Th O O O Th O Ra O O O O Th", "tags": "11111101011001100110110011000111111010000000110010101101010001010100000021221212222211112112111112211221111222121222221121212211222221111121221111111111111111111111", "positions_angstrom": [[10.153, 5.064, 11.509], [7.002, 3.093, 12.964], [9.287, 9.777, 11.1], [1.123, 0.596, 10.632], [2.246, 2.025, 18.335], [9.884, 7.976, 13.146], [4.453, 9.65, 7.231], [3.594, 0.776, 16.358], [8.537, 1.467, 6.782], [2.519, 6.696, 16.352], [3.53, 6.064, 12.791], [7.376, 3.233, 5.469], [0.946, 4.693, 7.471], [0.379, 3.177, 15.24], [6.077, 0.192, 11.126], [6.876, 3.673, 9.392], [5.668, 2.308, 6.994], [6.007, 9.278, 12.025], [0.86, 2.231, 10.701], [7.638, 4.477, 6.51], [7.649, 4.63, 10.467], [6.987, 2.118, 9.921], [7.037, 1.801, 6.254], [3.736, 7.984, 9.29], [9.198, 0.621, 14.862], [10.376, 10.253, 9.991], [4.227, 7.091, 6.883], [0.634, 2.072, 7.062], [2.06, 8.692, 7.364], [0.213, 4.093, 13.916], [0.358, 4.09, 16.553], [4.096, 6.256, 11.248], [7.51, 9.033, 12.579], [9.778, 2.403, 11.029], [3.318, 7.341, 13.781], [10.15, 5.696, 7.494], [0.837, 4.442, 12.44], [1.544, 3.213, 7.8], [5.978, 0.838, 9.641], [6.539, 0.26, 5.877], [0.088, 8.867, 9.196], [5.784, 6.479, 8.859], [7.687, 3.846, 8.008], [4.573, 2.698, 8.12], [3.008, 7.883, 15.305], [4.845, 7.12, 10.086], [0.469, 8.68, 7.614], [9.09, 5.178, 6.369], [5.74, 8.138, 10.946], [5.279, 3.87, 9.034], [7.922, 0.385, 19.612], [10.352, 9.984, 6.839], [1.549, 3.076, 11.908], [8.914, 8.37, 12.002], [9.738, 0.863, 8.969], [3.319, 2.195, 15.631], [5.798, 6.813, 7.252], [8.985, 5.63, 10.509], [4.536, 1.378, 9.076], [9.944, 0.983, 7.368], [3.575, 8.362, 7.701], [1.221, 5.339, 18.984], [6.461, 5.6, 6.423], [4.576, 5.077, 13.529], [6.073, 9.755, 7.094], [6.514, 3.626, 16.033], [9.519, 5.755, 8.988], [6.605, 8.215, 6.942], [3.15, 3.108, 7.459], [6.627, 10.364, 8.509], [1.504, 2.949, 9.388], [10.481, 7.232, 7.097], [4.682, 1.395, 23.714], [6.857, 8.717, 16.368], [1.18, 8.116, 25.103], [1.177, 9.37, 23.52], [1.292, 3.222, 20.507], [6.429, 5.532, 24.003], [10.091, 5.421, 21.795], [1.182, 6.645, 23.716], [6.428, 4.157, 25.473], [8.176, 9.372, 23.52], [9.93, 5.534, 24.003], [4.682, 2.865, 25.105], [9.216, 3.8, 18.95], [1.386, 5.227, 21.056], [8.05, 9.443, 17.86], [9.518, 8.397, 20.832], [8.179, 6.648, 23.713], [6.079, 5.798, 17.535], [4.181, 2.342, 21.072], [1.183, 4.119, 23.523], [7.075, 0.642, 17.024], [6.6, 3.025, 21.093], [0.707, 3.334, 18.477], [2.712, 1.276, 20.241], [5.052, 4.113, 17.76], [2.932, 1.717, 25.531], [2.929, 4.158, 25.482], [4.298, 0.31, 19.521], [0.959, 9.211, 21.255], [9.925, 1.719, 25.53], [2.932, 6.969, 25.531], [6.241, 5.705, 21.822], [8.946, 7.757, 17.813], [2.105, 7.055, 18.358], [3.162, 5.393, 21.895], [6.429, 9.409, 25.478], [8.18, 1.4, 23.705], [4.68, 6.647, 23.712], [4.37, 4.762, 19.48], [9.927, 0.282, 24.004], [5.867, 1.344, 20.241], [6.428, 6.966, 25.53], [9.93, 6.968, 25.529], [4.686, 9.372, 23.518], [4.677, 4.12, 23.522], [2.929, 0.283, 24.003], [1.242, 10.357, 19.661], [1.752, 7.446, 20.556], [1.179, 1.395, 23.72], [4.952, 4.246, 21.373], [4.681, 8.116, 25.103], [9.959, 0.242, 21.88], [2.93, 9.41, 25.472], [8.18, 2.866, 25.099], [8.308, 9.838, 21.33], [0.984, 8.492, 17.841], [8.18, 4.124, 23.517], [6.434, 1.716, 25.528], [8.179, 8.117, 25.104], [9.928, 4.16, 25.474], [6.432, 0.28, 24.002], [1.936, 9.072, 15.368], [7.603, 0.711, 14.453], [5.678, 3.625, 14.241], [5.553, 7.654, 17.546], [9.887, 0.627, 13.427], [1.18, 2.868, 25.107], [2.626, 10.422, 21.808], [2.931, 5.53, 24.008], [9.925, 9.41, 25.476], [6.617, 8.502, 19.053], [3.904, 7.762, 18.641], [10.191, 7.195, 15.513], [4.569, 8.135, 21.214], [2.016, 5.503, 12.655], [9.54, 2.21, 15.368], [8.252, 6.226, 19.881], [6.427, 0.062, 21.788], [5.598, 10.377, 15.335], [3.707, 3.587, 16.354], [8.208, 1.431, 12.159], [9.593, 10.121, 16.078], [4.44, 8.399, 15.929], [4.42, 2.073, 14.393], [1.363, 0.048, 17.221], [6.072, 2.63, 18.548], [9.18, 2.838, 21.46], [10.204, 1.605, 17.908], [1.708, 2.198, 15.254], [8.562, 7.117, 11.001], [5.107, 9.603, 13.283], [8.116, 2.532, 17.418]]}, "structure_after_r2SCAN": {"cell_angstrom": [10.5, 10.5, 31.0], "elements": "O O O O O O O O O O Si O O Si O Si O Si Si Si O O Si O Si Si O O O O O O O O O Si Si Si Si O O O O Si Si Si Si O O O O O O Si O Si Si Si O Si Si O O O Si O O O O O O O O O Hf O O Hf O O O O Hf Hf O Hf Hf O O O O O O O Hf Hf Hf O O O Hf O O O O Hf O O O O O Hf Hf O O O O Hf O O O Hf Hf O O Hf Hf O O O Hf O Hf O O Hf Hf O Hf O Hf O O O Ra Ra O O Ra O Th O Th O O O Th O Ra O O O O Th", "tags": "11111101011001100110110011000111111010000000110010101101010001010100000021221212222211112112111112211221111222121222221121212211222221111121221111111111111111111111", "positions_angstrom": [[10.141, 5.077, 11.476], [6.949, 3.102, 12.932], [9.269, 9.784, 11.078], [1.117, 0.607, 10.626], [2.246, 2.149, 18.294], [9.898, 7.949, 13.085], [4.453, 9.65, 7.231], [3.55, 0.828, 16.302], [8.537, 1.467, 6.782], [2.466, 6.734, 16.365], [3.524, 6.095, 12.797], [7.376, 3.233, 5.469], [0.946, 4.693, 7.471], [0.371, 3.261, 15.212], [6.08, 0.212, 11.122], [6.876, 3.673, 9.392], [5.668, 2.308, 6.994], [6.011, 9.29, 12.02], [0.831, 2.242, 10.705], [7.638, 4.477, 6.51], [7.632, 4.65, 10.448], [6.988, 2.116, 9.882], [7.037, 1.801, 6.254], [3.736, 7.984, 9.29], [9.205, 0.678, 14.831], [10.373, 10.257, 10.0], [4.227, 7.091, 6.883], [0.634, 2.072, 7.062], [2.06, 8.692, 7.364], [0.197, 4.195, 13.895], [0.348, 4.174, 16.518], [4.136, 6.302, 11.264], [7.514, 9.044, 12.562], [9.748, 2.418, 10.976], [3.276, 7.348, 13.792], [10.15, 5.696, 7.494], [0.83, 4.482, 12.419], [1.544, 3.213, 7.8], [5.978, 0.838, 9.641], [6.539, 0.26, 5.877], [0.088, 8.867, 9.196], [5.784, 6.479, 8.859], [7.687, 3.846, 8.008], [4.573, 2.698, 8.12], [2.952, 7.911, 15.314], [4.861, 7.142, 10.092], [0.469, 8.68, 7.614], [9.09, 5.178, 6.369], [5.769, 8.195, 10.885], [5.279, 3.87, 9.034], [7.904, 0.5, 19.589], [10.352, 9.984, 6.839], [1.507, 3.084, 11.914], [8.91, 8.376, 11.976], [9.738, 0.863, 8.969], [3.309, 2.236, 15.549], [5.798, 6.813, 7.252], [8.968, 5.647, 10.506], [4.536, 1.378, 9.076], [9.944, 0.983, 7.368], [3.575, 8.362, 7.701], [1.157, 5.441, 18.99], [6.461, 5.6, 6.423], [4.568, 5.103, 13.52], [6.073, 9.755, 7.094], [6.549, 3.685, 15.99], [9.519, 5.755, 8.988], [6.605, 8.215, 6.942], [3.15, 3.108, 7.459], [6.627, 10.364, 8.509], [1.504, 2.949, 9.388], [10.481, 7.232, 7.097], [4.676, 1.556, 23.706], [6.824, 8.747, 16.364], [1.174, 8.278, 25.096], [1.171, 9.531, 23.512], [1.267, 3.318, 20.49], [6.422, 5.693, 23.995], [10.086, 5.568, 21.8], [1.176, 6.806, 23.708], [6.422, 4.318, 25.466], [8.17, 9.533, 23.513], [9.923, 5.695, 23.995], [4.675, 3.026, 25.097], [9.184, 3.863, 18.889], [1.362, 5.343, 21.06], [7.974, 9.492, 17.884], [9.505, 8.539, 20.844], [8.173, 6.809, 23.705], [6.083, 5.837, 17.537], [4.15, 2.475, 21.1], [1.176, 4.28, 23.516], [6.988, 0.69, 16.988], [6.558, 3.198, 21.073], [0.689, 3.441, 18.468], [2.7, 1.423, 20.22], [5.029, 4.17, 17.731], [2.925, 1.878, 25.523], [2.923, 4.319, 25.474], [4.294, 0.467, 19.508], [0.949, 9.355, 21.236], [9.918, 1.88, 25.523], [2.925, 7.13, 25.523], [6.192, 5.874, 21.798], [8.956, 7.88, 17.838], [2.082, 7.141, 18.395], [3.139, 5.532, 21.887], [6.423, 9.57, 25.471], [8.174, 1.561, 23.697], [4.673, 6.808, 23.704], [4.288, 4.784, 19.425], [9.921, 0.444, 23.996], [5.837, 1.498, 20.276], [6.422, 7.127, 25.522], [9.923, 7.129, 25.521], [4.679, 9.532, 23.51], [4.67, 4.281, 23.514], [2.923, 0.444, 23.995], [1.249, 10.472, 19.627], [1.733, 7.571, 20.554], [1.172, 1.556, 23.712], [4.919, 4.404, 21.358], [4.675, 8.277, 25.095], [9.953, 0.395, 21.864], [2.924, 9.57, 25.464], [8.173, 3.028, 25.092], [8.316, 9.978, 21.329], [0.994, 8.576, 17.837], [8.173, 4.285, 23.51], [6.428, 1.876, 25.52], [8.172, 8.278, 25.096], [9.922, 4.321, 25.467], [6.426, 0.441, 23.995], [1.888, 9.107, 15.339], [7.609, 0.748, 14.413], [5.653, 3.644, 14.242], [5.516, 7.679, 17.54], [9.892, 0.649, 13.389], [1.173, 3.029, 25.1], [2.597, 10.577, 21.792], [2.924, 5.691, 24.0], [9.918, 9.571, 25.468], [6.569, 8.542, 19.034], [3.897, 7.792, 18.649], [10.151, 7.27, 15.552], [4.58, 8.3, 21.2], [2.036, 5.517, 12.543], [9.534, 2.283, 15.294], [8.249, 6.293, 19.876], [6.432, 0.224, 21.793], [5.578, 10.394, 15.347], [3.763, 3.625, 16.239], [8.188, 1.449, 12.179], [9.572, 10.203, 16.055], [4.39, 8.432, 15.922], [4.406, 2.077, 14.308], [1.331, 0.122, 17.208], [6.081, 2.728, 18.531], [9.147, 2.989, 21.478], [10.22, 1.698, 17.838], [1.704, 2.294, 15.16], [8.519, 7.133, 10.964], [5.1, 9.601, 13.26], [8.105, 2.557, 17.424]]}, "run_times": ["melt and quench of 2 cells with the learned potential PET-MAD, 64 runs (164 atoms): 2,146 to 8,077 s each on 4 vCPUs (AMD EPYC, Intel Xeon).", "r²SCAN relaxation, 128 runs (164 atoms): 296 to 2,464 s each on 16 vCPUs (AMD EPYC, Intel Xeon).", "HSE06 single point, 4 runs (164 atoms): 992 to 1,272 s each on 16 vCPUs (Intel Xeon)."]}